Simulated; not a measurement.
{"formula": "IrCu8", "space_group": "I4/mmm", "property": "orbital make-up of the electronic states", "method": {"name": "r²SCAN, with Löwdin's projections of the states", "program": "our DFT code", "known_error": "In our tests on 61 crystals, our DFT code and VASP agreed within 0.05 eV on a centre and 1 point on a share nine times in ten, but another choice of orbitals often changes a share by 10 to 60% of itself, and typically moves a centre by 0.1 eV, or by 0.3 for an early metal's d and 0.7 for a metal's p."}, "notes": ["Our DFT code projects the states on free atoms' orbitals, made orthogonal by Löwdin's method, and our own script averages over energy, so counts and shares are approximate.", "A shell's centre is the mean energy of the middle 80% of its filled states, over all its element's atoms, and its marks are the means around their 10% and 90% points. Its count includes its share of the bonds, so a formally empty shell has one too.", "Energies are from the Fermi level, and states are counted down to −12 eV. A shell may have gaps between its marks, so its centre is a mean and needn't be a level. Weight in a distant band can pull a mark far out, and the centre too.", "Densities of states are of both spins, and are converged to about 5%, except beside narrow peaks and in dips. Those at the Fermi level are averaged over about 0.1 eV, so beside a steep edge they take in its tail.", "The rest of the states lies in shells that aren't named, such as most elements' outer s, or in no orbital, as between the atoms. Most metals' empty p shells aren't projected on, so their neighbours' counts and shares take in part of that weight.", "These states are calculated without spin–orbit coupling, which would split Ir 5d."], "values": {"filled_shells": {"Ir 5d": {"electrons_per_atom": 8.4, "centre_eV": -2.51, "lower_mark_eV": -5.2, "upper_mark_eV": -0.4}, "Cu 3d": {"electrons_per_atom": 9.8, "centre_eV": -2.83, "lower_mark_eV": -4.5, "upper_mark_eV": -1.4}}, "states_at_the_fermi_level_per_eV_per_atom": 0.41, "mean_states_per_eV_per_atom_in_ranges_from_the_fermi_level": {"−1.5 to 0 eV": 0.9, "−0.3 to 0 eV": 0.54, "0 to 0.3 eV": 0.36, "0 to 1.5 eV": 0.25}, "shares_at_the_fermi_level_percent": {"Cu 3d": 33, "Ir 5d": 28, "the rest": 39}, "states_at_the_fermi_level_per_eV_per_atom_of_its_element": {"Ir 5d": 1.04, "Cu 3d": 0.15}}, "structure": {"cell": {"a": 7.621, "c": 3.664}, "sites": [["Ir", "2a", 0, 0, 0], ["Cu", "8h", 0.3308, 0.3308, 0], ["Cu", "8i", 0.3364, 0, 0]], "relaxed_in": "r²SCAN", "starting_structure": "a calculated one from the Alexandria database"}, "ground_state": {"method": "r²SCAN", "program": "our DFT code", "energy_above_hull_meV_per_atom": 43, "magnetic_order": "none"}, "notes_on_the_results": {"notes": ["Within 1.5 eV of the Fermi level the density of states, per eV and atom and averaged over about 0.1 eV, is highest (1.93) at the lower end of that range. Within 1.5 eV of the Fermi level it is lowest (0.17) at +0.75 eV."]}, "run_times": {"this_property": ["Our DFT code, r²SCAN single point with density of states (9 atoms, 11×11×11 k-mesh, 20×20×20 k-mesh for the density of states): 77 s on 16 vCPUs (Intel Xeon)."]}}